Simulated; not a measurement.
{"formula": "InSn5Te6", "space_group": "C2/m", "property": "electric field gradients and quadrupole couplings", "method": {"name": "r²SCAN+rVV10", "program": "dft", "known_error": "In our tests on 74 crystals, 83 quadrupole couplings of various elements lay typically 10% from the measured ones, and within 25% four times in five, though small ones can be far off."}, "notes": ["The gradients are for atoms at rest. Vzz is the tensor's principal value of largest size. A coupling is the size of eQVzz/h, for the isotope's tabulated quadrupole moment Q (Stone, IAEA, INDC(NDS)-0833, 2021). A site's number counts its element's sites in the structure's order.", "Spin–orbit coupling is left out, which can move the gradients at and beside In, Sn and Te. In our tests it moved some heavy elements' by next to nothing, and Bi's in Bi₂Se₃ by over half."], "caution": "Some of these results are doubtful; see the notes after them.", "values": {"sites": {"In": {"Vzz_1e21_V_per_m2": -0.74, "asymmetry": 0.03, "Vzz_axis": "towards a neighbouring Te", "isotope": "115In", "quadrupole_coupling_size_MHz": 13.7, "highest_NQR_line_MHz": 2.29}, "Sn1": {"Vzz_1e21_V_per_m2": -1.64, "asymmetry": 0.07}, "Sn2": {"Vzz_1e21_V_per_m2": null}, "Sn3": {"Vzz_1e21_V_per_m2": 0.48, "asymmetry": 0.16}, "Te1": {"Vzz_1e21_V_per_m2": null}, "Te2": {"Vzz_1e21_V_per_m2": null}}}, "structure": {"cell": {"a": 7.705, "b": 13.36, "c": 7.73, "beta": 109.3}, "sites": [["In", "2a", 0, 0, 0], ["Sn", "2d", 0, 0.5, 0.5], ["Sn", "4g", 0, 0.3347, 0], ["Sn", "4h", 0, 0.1691, 0.5], ["Te", "4i", 0.2496, 0, 0.7502], ["Te", "8j", 0.2501, 0.3332, 0.7498]], "relaxed_in": "r²SCAN+rVV10", "starting_structure": "a calculated one from the Alexandria database"}, "ground_state": {"method": "r²SCAN+rVV10", "program": "dft", "energy_above_hull_meV_per_atom": 16, "magnetic_order": "none"}, "notes_on_the_results": {"notes": ["In 10²¹ V/m², Vzz comes out as +0.15 (asymmetry 0.20) at Sn2, −1.15 (asymmetry 0.65) at Te1 and +0.99 (asymmetry 0.64) at Te2. That isn't given as a value, since it changes much with the k-points.", "At In, a coarser mesh of k-points changes the gradient by 5%.", "By Löwdin's projections, In's p orbital along the axis of Vzz holds 0.51 electrons, and the two across it 0.51 each on average. These counts move charge from anions to cations, so they compare only between sites with like neighbours, and to about 0.03 electron. In our tests an imbalance of under 0.2 electron followed the gradient poorly.", "At Sn1 and Sn3, a coarser mesh of k-points may change the gradient by up to a quarter, or by 0.04 × 10²¹ V/m² where it is small."]}, "run_times": {"this_property": ["r²SCAN+rVV10 single point with electric field gradients, 2 runs (12 atoms): 19 s (294 k-points) and 23 s (525 k-points) on 16 vCPUs (AMD EPYC).", "r²SCAN+rVV10 single point (12 atoms, 294 k-points): 38 s on 16 vCPUs (AMD EPYC).", "Together these used 21 vCPU-minutes."]}}